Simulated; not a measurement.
{"formula": "Cs2SrGeCl6", "space_group": "Fm-3m", "property": "relaxed structure and formation energy", "method": {"name": "r²SCAN+rVV10", "program": "dft"}, "notes": ["A learned potential took the relaxation's first steps, and DFT finished it. No distortion of lower symmetry was looked for, except any that an order of spins or orbitals brings, so the crystal may be unstable against one.", "The hull is built from a list of measured and predicted phases of these elements, in the same method. Most of those were relaxed by a learned potential and then loosely by DFT, which in a few left the potential's cell as it was.", "Our list of phases has no other structure of this formula, so none was compared.", "The gap of a halide in r²SCAN+rVV10 is typically 25 to 35% too narrow, by our tests."], "structure": {"cell": {"a": 10.882}, "sites": [["Cs", "8c", 0.25, 0.25, 0.25], ["Sr", "4a", 0, 0, 0], ["Ge", "4b", 0.5, 0.5, 0.5], ["Cl", "24e", 0.2583, 0, 0]], "relaxed_in": "r²SCAN+rVV10", "before_relaxation": {"source": "a calculated one from the Alexandria database", "space_group": "Fm-3m", "cell": {"a": 11.091}, "sites": [["Cs", "8c", 0.25, 0.25, 0.25], ["Sr", "4a", 0, 0, 0], ["Ge", "4b", 0.5, 0.5, 0.5], ["Cl", "24e", 0.2583, 0, 0]]}}, "values": {"formation_energy_eV_per_atom": -2.11, "energy_above_hull_meV_per_atom": 46, "cohesive_energy_eV_per_atom": 3.65, "band_gap_eV": 4.04, "gap_is_direct": true, "least_direct_gap_eV": 4.04, "density_g_per_cm3": 3.29, "volume_Å3_per_atom": 32.21, "magnetic_order": "none", "dimensions_of_bonding": 3, "is_polar": false, "nearest_neighbours_Å": {"Ge–Cl": 2.63, "Sr–Cl": 2.81, "Cs–Cl": 3.85}, "neighbours": {"Cs": "12 Cl at 3.85 Å [CsCl₁₂ cuboctahedron]", "Sr": "6 Cl at 2.81 Å [SrCl₆ octahedron]", "Ge": "6 Cl at 2.63 Å [GeCl₆ octahedron]", "Cl": "1 Ge at 2.63 Å, 1 Sr at 2.81 Å and 4 Cs at 3.85 Å"}, "lowest_mixture_of_other_formulas": [{"formula": "CsGeCl3", "space_group": "R3m", "share_of_atoms": 0.5, "formation_energy_eV_per_atom": -1.599, "structure_is_from": "the Materials Project"}, {"formula": "CsSr2Cl5", "space_group": "P2_1/c", "share_of_atoms": 0.4, "formation_energy_eV_per_atom": -2.806, "structure_is_by_analogy": true}, {"formula": "CsCl", "space_group": "Pm-3m", "share_of_atoms": 0.1, "formation_energy_eV_per_atom": -2.341, "structure_is_from": "the Materials Project"}], "energy_above_that_mixture_meV_per_atom": 46}, "notes_on_the_results": {"notes": ["Through its 6 Cl, Sr shares corners with 6 Ge. Through its 6 Cl, Ge shares corners with 6 Sr. That count leaves out Cs.", "The formation energy is relative to bcc Cs, fcc Sr (ferromagnetic in r²SCAN+rVV10, unlike the real metal; the moments lower that metal by about 8 meV per Sr atom), diamond Ge and Cl₂ molecules.", "No moments survive from a start with parallel spins.", "The band gap is direct, at L."], "on_the_method": {"known_error": "On compounds with a large volume per atom in our tests, it missed measured formation enthalpies by 0.06 eV per atom and volumes by 1.7% on average. Its competing phases and elements may have used any of our builds. Put on one zero, their energies agreed within 0.13 meV per atom in nine of ten, but about one magnetic run in fifty ended in another state."}}, "run_times": {"relaxation_and_ground_state": ["The learned potential PET-MAD, first guess at the structure, which DFT may not use (10 atoms): 13 s on 4 vCPUs (AMD EPYC).", "r²SCAN+rVV10 single point, 2 runs (10 atoms): 5 s (5×5×5 k-mesh) and 9 s (3×3×3 k-mesh, spin-polarised) on 4 vCPUs.", "r²SCAN+rVV10 relaxation (10 atoms, 3×3×3 k-mesh, 4 steps): 6 s on 4 vCPUs (AMD EPYC).", "r²SCAN+rVV10 single point with band energies, 2 runs (10 atoms, 3×3×3 k-mesh): 4 s (bands at 3 k-points) and 7 s (bands at 21 k-points) on 4 vCPUs (AMD EPYC).", "Together these used 2.9 vCPU-minutes."]}}